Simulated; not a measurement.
{"formula": "LiUF4", "space_group": "C2/c", "property": "Bader charges", "method": {"name": "r²SCAN+U (U = 1 eV on uranium), with Bader's analysis of the density", "program": "our DFT code", "known_error": "In our tests on over 100 crystals, our DFT code's and VASP's mean charges of an element differed by 0.01 e in the median, and by about 0.3 e at most, in perchlorates, where our DFT code's match a calculation with all the electrons."}, "notes": ["A Bader charge is not an oxidation state: in a salt it's usually smaller, and in an alloy it also counts how the atoms share the space.", "Our own script averages the atoms' charges, and gives any maximum of the density on a bond between two like atoms of a non-metal or metalloid to those atoms.", "The values leave out spin–orbit coupling.", "The remaining notes are on the crystal's structure and ground state.", "The ground state's moments on uranium are the spins alone, without the orbital moments that spin–orbit coupling brings. The real moments on uranium, and their order, may be quite different, or they may vanish.", "In our tests on UO₂, CeO₂ and CeF₃, the gap in r²SCAN+U was about 1 to 3 eV too narrow (against the measured gaps in Chen and Kaltsoyannis, J. Phys. Chem. C 126, 11426, 2022; Lukens et al., Chemical Science, 2023; and Itoh et al., Journal of Luminescence, 2009).", "With spin–orbit coupling a gap in r²SCAN+U is usually too narrow, so it needn't be nearer the real one than the gap without.", "r²SCAN+U can choose the wrong magnetic order, or give one to a crystal that really has none."], "structure": {"cell": {"a": 7.44, "b": 11.658, "c": 5.238, "beta": 133.83}, "sites": [["Li", "4e", 0, 0.1177, 0.25], ["U", "4e", 0, 0.6274, 0.25], ["F", "8f", 0.1473, 0.2036, 0.127], ["F", "8f", 0.2287, 0.4563, 0.3226]], "relaxed_in": "r²SCAN+U (U = 1 eV on uranium)", "starting_structure": "a calculated one from the Alexandria database"}, "values": {"mean_charges_e": {"Li": 0.92, "U": 2.4, "F": -0.83}, "mean_basin_volumes_Å3": {"Li": 3.1, "U": 18.6, "F": 15.1}}, "ground_state": {"method": "r²SCAN+U", "program": "our DFT code", "energy_above_hull_meV_per_atom": 48, "magnetic_order": "antiferromagnetic"}, "run_times": {"this_property": ["Our DFT code, r²SCAN+U single point with Bader charges (24 atoms, 128 k-points, spin-polarised): 98 s on 16 vCPUs (Intel Xeon)."]}}